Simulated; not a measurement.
{"material": "amorphous Ge₃₅Se₃₄Te₃₁", "family": "infrared chalcogenide glasses", "design": {"base": "Ge", "second": "Te", "second_percent": 31, "third": "Se", "third_percent": 34, "fourth": null, "fourth_percent": 0}, "nominal_atomic_percent": {"Ge": 35.0, "Se": 34.0, "Te": 31.0}, "method": "One cell of this glass, which learned potentials quenched from the melt and DFT then relaxed. One cell's values scatter about the glass's. The melts were cooled under a load, which was chosen to bring six trial glasses near their measured densities. So fast a quench leaves more disorder than a real glass has, and the composition may really crystallise or unmix. VASP then calculated the cells in r²SCAN+rVV10 at one k-point, without spin. A cell counts as relaxed if no force is over 0.15 eV/Å. A learned potential proposes how the ions follow a strain or a field, and directions in which it slides are pinned. That can leave one cell's modulus a fifth too high. The moduli are Voigt's averages, an upper bound. Neighbours are counted within 0.4 Å of the sum of their covalent radii but not across four-membered rings, and their means are over the atoms. The mean bond length averages each kind of bond's median. The formation energy is from the elements' crystals and molecules, whose runs had their own cutoff and k-meshes, with no correction. The electrons' responses are plain r²SCAN's. The spectrum is of independent electrons on a finer mesh, with the empty bands raised by HSE06's shift. Tauc's line is fitted where α is 100,000 to 400,000 per cm. The index is at 1550 nm, from that spectrum alone. The index leaves out the defects' absorption, below the Tauc gap or under 0.25 eV in r²SCAN. A nearly gapless cell's index can be a fifth from the others'.", "check_against_measurements": {"summary": "Against measurements on chalcogenide films and glasses, this method's mean error, and its root-mean-square error in a change, were: density 3% low and 4% (32 cases, and 1 with no value); Young's modulus 14% low and 20% (32 cases); index 7% high and 11% (18 cases); dielectric constant κ 4% high and 24% (8 cases, and 2 with no value); Tauc gap 22% low and 29% (27 cases). Over amorphous materials of all sorts, they were 1% high and 2% for 50 bond lengths, and 1% high and 13% for 53 coordination numbers. Between like materials the Tauc gap did no better than predicting no change. There were too few cases to judge dielectric constant κ. No formation energy or thermal conductivity was compared.", "properties": {"density": {"bar": "met", "least_change_taken_as_resolved": "10%"}, "Young's modulus": {"bar": "missed, with an error in a change of 20%, against a bar of 13% and 44% for predicting no change", "least_change_taken_as_resolved": "22%"}, "refractive index": {"bar": "missed, with an error in a change of 11%, against a bar of 3.5% and 22% for predicting no change", "least_change_taken_as_resolved": "13%"}, "mean bond length": {"bar": "missed, with an error in a change of 2.7% among films, against a bar of 2% and 22% for predicting no change", "least_change_taken_as_resolved": "4%"}, "mean coordination number": {"bar": "missed, with an error in a change of 13% (15% among films), against a bar of 10% and 69% for predicting no change", "least_change_taken_as_resolved": "17%"}}, "failed": {"Tauc gap, between like materials": "an error in a change of 29%, against a bar of 9% and 24% for predicting no change"}}, "atoms_in_the_cell": {"Ge": 35, "Se": 34, "Te": 31}, "density_g_per_cm3": 4.815, "youngs_modulus_gpa": 18.145, "mean_coordination": 2.7, "mean_bond_length_angstrom": 2.515, "formation_energy_ev_per_atom": -0.076, "static_dielectric_constant": 14.764, "refractive_index": 3.311, "tauc_gap_ev": 0.858, "bulk_modulus_gpa": 14.729, "shear_modulus_gpa": 7.008, "electronic_dielectric_constant": 9.313, "hse06_gap_between_levels_at_gamma_ev": 0.946, "failures": [], "structure_from_the_learned_potential": {"cubic_cell_side_angstrom": 14.591, "positions_angstrom": {"Ge": [[0.195, 7.434, 3.527], [2.334, 3.88, 12.421], [14.049, 12.062, 0.403], [13.01, 6.71, 6.613], [13.925, 1.162, 12.896], [6.849, 3.123, 7.908], [12.937, 4.417, 3.837], [4.776, 6.402, 10.787], [2.73, 9.777, 4.038], [0.336, 10.4, 11.927], [5.326, 0.214, 5.169], [6.935, 7.685, 3.414], [6.575, 5.812, 7.262], [6.807, 3.586, 4.221], [13.56, 9.256, 10.256], [3.095, 0.467, 11.018], [1.581, 0.619, 4.484], [10.655, 9.111, 9.454], [12.537, 0.99, 5.952], [5.731, 13.779, 8.895], [7.338, 8.42, 9.589], [9.028, 8.883, 6.178], [5.398, 10.721, 1.525], [9.812, 0.167, 12.259], [13.559, 0.652, 2.449], [0.829, 9.026, 6.825], [12.432, 3.684, 11.455], [7.871, 3.959, 0.653], [12.049, 0.602, 9.372], [8.227, 13.064, 1.243], [8.451, 1.537, 9.068], [8.963, 12.445, 4.663], [7.123, 7.458, 0.93], [2.382, 11.783, 9.163], [0.723, 4.132, 4.344]], "Se": [[12.996, 13.931, 7.669], [6.567, 12.725, 5.065], [8.682, 4.174, 2.854], [9.209, 7.726, 4.13], [5.49, 8.68, 10.983], [0.648, 11.338, 7.643], [6.507, 9.476, 14.432], [12.44, 13.688, 1.046], [11.762, 8.062, 11.257], [5.828, 13.03, 1.307], [3.236, 13.575, 4.884], [8.205, 1.71, 11.416], [3.189, 8.925, 6.248], [14.43, 12.583, 12.69], [11.771, 4.7, 5.835], [8.715, 10.234, 10.167], [14.03, 13.995, 4.499], [5.744, 9.753, 3.754], [11.158, 13.521, 10.748], [10.063, 11.008, 6.236], [2.471, 0.409, 13.327], [0.825, 6.202, 5.532], [5.222, 14.062, 11.189], [12.952, 6.375, 2.448], [13.833, 1.86, 10.405], [8.142, 2.681, 5.914], [2.542, 10.314, 11.068], [8.79, 0.645, 2.031], [12.364, 10.509, 8.637], [10.675, 2.307, 8.478], [10.252, 7.496, 7.706], [9.165, 11.333, 2.535], [1.549, 13.968, 9.611], [5.188, 1.95, 3.514]], "Te": [[1.45, 1.416, 1.967], [12.693, 9.851, 0.512], [3.072, 10.389, 0.417], [5.37, 5.797, 4.532], [10.286, 0.036, 4.608], [2.95, 2.916, 10.065], [3.911, 2.469, 13.966], [0.855, 7.589, 9.501], [13.909, 5.425, 8.826], [2.895, 6.413, 12.602], [4.087, 5.952, 8.333], [2.246, 4.478, 2.289], [11.768, 2.54, 2.529], [4.818, 1.335, 7.582], [0.113, 8.542, 13.75], [8.376, 5.978, 9.714], [8.953, 12.556, 13.378], [4.64, 11.653, 7.924], [5.668, 5.341, 0.407], [11.303, 1.905, 13.504], [1.663, 12.32, 1.776], [9.459, 7.561, 14.458], [8.251, 13.608, 8.501], [1.406, 2.518, 6.242], [7.249, 1.53, 0.052], [2.435, 7.374, 2.221], [6.742, 4.98, 11.68], [6.586, 8.754, 7.067], [14.442, 3.844, 13.438], [9.921, 4.889, 13.885], [14.411, 9.841, 4.276]]}}, "structure_relaxed_by_dft": {"cubic_cell_side_angstrom": 14.685, "positions_angstrom": {"Ge": [[14.659, 7.541, 3.533], [2.419, 3.924, 12.453], [14.054, 12.182, 0.288], [13.006, 6.775, 6.545], [14.036, 1.175, 12.906], [6.837, 3.144, 8.069], [12.946, 4.4, 3.843], [4.797, 6.492, 10.946], [2.476, 9.802, 4.188], [0.368, 10.442, 12.024], [5.763, 0.392, 4.955], [6.923, 7.823, 3.375], [6.526, 5.844, 7.435], [6.869, 3.821, 4.261], [13.681, 9.184, 10.432], [3.192, 0.48, 11.034], [1.781, 0.675, 4.395], [10.786, 8.933, 9.531], [12.557, 0.879, 5.869], [5.721, 13.893, 8.757], [7.437, 8.404, 9.733], [9.122, 8.856, 6.293], [5.418, 10.835, 1.455], [9.912, 0.232, 12.375], [13.696, 0.719, 2.416], [0.649, 8.995, 7.046], [12.544, 3.761, 11.342], [7.976, 3.957, 0.759], [12.093, 0.604, 9.379], [8.445, 13.128, 1.463], [8.456, 1.498, 9.202], [8.983, 12.198, 4.868], [7.139, 7.506, 0.912], [2.407, 11.852, 9.221], [0.674, 4.225, 4.224]], "Se": [[13.063, 13.998, 7.695], [6.77, 12.214, 5.442], [8.8, 4.381, 2.928], [9.196, 7.884, 4.141], [5.585, 8.752, 11.108], [0.578, 11.357, 7.836], [6.595, 9.566, 14.525], [12.544, 13.911, 0.977], [11.891, 7.872, 11.338], [6.049, 13.114, 1.504], [3.519, 13.853, 4.665], [8.199, 1.688, 11.568], [3.036, 8.886, 6.326], [0.06, 12.704, 12.727], [11.866, 4.614, 5.901], [8.916, 10.141, 10.3], [14.27, 14.127, 4.425], [5.403, 9.684, 3.567], [11.199, 13.649, 10.806], [10.38, 10.852, 6.279], [2.623, 0.431, 13.366], [0.757, 6.271, 5.461], [5.286, 14.101, 11.089], [12.812, 6.42, 2.532], [13.918, 1.855, 10.393], [8.196, 2.997, 6.025], [2.558, 10.291, 11.081], [8.872, 0.597, 2.393], [12.472, 10.373, 8.752], [10.673, 2.346, 8.629], [10.31, 7.333, 7.767], [9.401, 11.328, 2.633], [1.584, 14.045, 9.695], [5.204, 2.406, 3.458]], "Te": [[1.444, 1.548, 1.897], [12.512, 10.094, 0.114], [3.238, 10.851, 0.057], [5.423, 6.033, 4.618], [10.124, 14.561, 4.93], [3.091, 2.949, 10.094], [4.018, 2.507, 13.997], [0.878, 7.491, 9.682], [13.929, 5.461, 8.764], [2.954, 6.475, 12.791], [4.044, 6.152, 8.489], [2.107, 4.704, 2.106], [11.775, 2.464, 2.605], [4.832, 1.393, 7.515], [0.069, 8.721, 13.988], [8.375, 5.899, 9.831], [9.312, 12.721, 13.695], [4.591, 11.749, 7.813], [5.726, 5.292, 0.589], [11.459, 2.008, 13.483], [1.448, 12.0, 1.842], [9.435, 7.593, 14.436], [8.277, 13.688, 8.506], [1.549, 2.641, 6.075], [7.478, 1.503, 0.181], [2.231, 7.609, 2.222], [6.74, 5.077, 11.891], [6.693, 8.829, 7.229], [14.57, 3.889, 13.368], [9.904, 4.908, 13.917], [14.248, 9.881, 4.429]]}}, "run_times": ["melt and quench on a learned NEP in LAMMPS, and an anneal on PET-MAD-S 1.6, 6 runs (100 atoms): 658 to 1,570 s each on 4 vCPUs (AMD EPYC, Intel Xeon).", "r²SCAN+rVV10 relaxation in VASP, 6 runs (100 atoms): 529 to 1,332 s each on 16 vCPUs (AMD EPYC, Intel Xeon).", "r²SCAN response to a field in VASP, 4 runs (100 atoms): 1,402 to 3,432 s each on 16 vCPUs (AMD EPYC, Intel Xeon).", "r²SCAN+rVV10 force constants in VASP, 4 runs (100 atoms): 540 to 691 s each on 16 vCPUs (AMD EPYC).", "r²SCAN+rVV10 elastic constants in VASP, 6 runs (100 atoms): 856 to 1,307 s each on 16 vCPUs (AMD EPYC, Intel Xeon).", "HSE06 levels in VASP, 4 runs (100 atoms): 155 to 349 s each on 16 vCPUs (AMD EPYC, Intel Xeon).", "r²SCAN optical spectrum in VASP, 4 runs (100 atoms): 542 to 1,219 s each on 16 vCPUs (AMD EPYC, Intel Xeon)."]}